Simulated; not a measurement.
{"property": "adsorption energy", "adsorbate": "Si2H6", "adsorbate_name": "disilane", "adsorbate_formula": "H6Si2", "surface": "bare Pt(111)", "series": ["Adsorption of Si2H6 on the close-packed faces of bare metals, changing the metal"], "definition": "The energy of the slab with one adsorbate, less those of the relaxed clean slab and the free adsorbate, so that a negative one means binding. It has no zero-point, thermal or spin–orbit term.", "method": "Plane-wave PAW DFT, with a dipole correction and Gaussian smearing of 0.2 eV, extrapolated to none. r²SCAN+rVV10 relaxed the slabs at a cutoff of 570 eV with a Γ-centred 3×3 mesh. rev-vdW-DF2, vdW-DF2 and RPBE each relaxed the lowest structure and its references again, with no search of its own (so a looser form may be lower in it) and with the slab scaled to its own lattice, at 510 eV (570 for vdW-DF2). The free adsorbate is in a box, at Γ with 0.01 eV of smearing. The DFT code's cutoffs are the middle of a smooth edge, and its single points have its search for lower electronic states. The slab's runs have no spin.", "slab": "The slab was cut from the bulk crystal, with 4 atomic layers. The lowest 2 are held at the bulk's places. Its cell has 64 Pt, and one adsorbate on one side, which is 0.94 per nm².", "search": "The learned potential PET-MAD with D3 and another learned potential proposed poses from 240 starts and 48 further moves. DFT took a few steps in 7 trials, and went on to relax 3. The search was for the whole molecule, and didn't look for its reactions, whose products may lie much lower. Starts were put in contact, so a barrier may lie between the gas and a structure here.", "known_errors": "Against 21 measured energies of atoms, CH₃, CO and NO on late transition metals, most at a higher coverage than ours, r²SCAN+rVV10 failed our check. It missed them by 0.55 eV on average (23% of their mean), always binding too strongly, and changes between like cases by 0.14 eV (38%). The other methods' errors in the energies were 20% in rev-vdW-DF2, 8% in vdW-DF2 and 8% in RPBE. For CO and NO alone r²SCAN+rVV10's error was 51%, and it put CO on another site on 4 of 5 metals where it is measured on top. None of those adsorbates had Si. Against the RPA on its own structures, on Cu, Ru, Mo and TiN, r²SCAN+rVV10 bound molecules more strongly by 0.42 eV on average (44%, in 38 cases), and atoms and radicals by 0.45 eV (12%, in 17). rev-vdW-DF2 did so by 21% and 13%. In 70 random cases, two searches that were at least as thorough as this one differed by over 0.05 eV in five (by up to 1.2 eV, or about 50%), and in a sixth only one of them found a minimum with the molecule whole. So a lower structure is missed in a few per cent or more. In 25 cases, 1.3 to 2 times the area moved the energy by 0.02 eV on average (1%), and 0.19 at most. On ten metallic faces two more held layers moved CO's and O's energies by 0.06 eV on average (2%), and by 0.13 at most.", "notes": ["The energies here count from the unsheared slab, with the crystal's own stacking."], "outcome": "No start stayed whole when DFT relaxed it, even one that began with no bond to the surface, so there is no value for the whole adsorbate. The rest is for the lowest product of those starts or of the same at other sites, which needn't be the lowest that there is.", "energy_of_that_product_eV": {"r²SCAN+rVV10": -6.4, "rev-vdW-DF2": -5.61, "vdW-DF2": -3.49, "RPBE": -4.44}, "agreement": "The 4 functionals agree on the sign. They span 2.91 eV, or 45% of r²SCAN+rVV10's value.", "in_r²SCAN+rVV10": {"geometry": {"about": "A bond here is a distance within 0.4 Å of the sum of two covalent radii, or 0.3 Å with H.", "binding": "It is split into 2 × SiH (bonded to the surface's Pt) and 4 × H (bonded to the surface's Pt). Within the adsorbate 4 Si–H and 1 Si–Si bonds opened.", "bonds_to_the_surface": {"adsorbate Si (which had bonds to 3 H and 1 Si) to surface Pt": {"ang": [2.25, 2.27, 2.27, 2.28, 2.3, 2.3], "bond_index_ICOBI": [0.66, 0.64, 0.64, 0.62, 0.57, 0.56]}, "adsorbate H (which had bonds to 1 Si) to surface Pt": {"ang": [1.73, 1.75, 1.83, 1.84, 1.84, 1.85, 1.85, 1.85, 1.85, 1.87, 1.87], "bond_index_ICOBI": [0.32, 0.3, 0.24, 0.23, 0.24, 0.23, 0.22, 0.23, 0.22, 0.22, 0.22]}}, "height_of_its_lowest_Si_over_the_outermost_Pt_ang": 1.65, "its_most_changed_bonds_free_and_adsorbed_ang": {"Si–H": [[1.485, 1.485], [1.485, 1.485]]}, "largest_move_in_the_slab_but_for_H_ang": {"Pt": 0.24}, "shortest_distance_to_its_periodic_images_ang": 2.8}, "rVV10's_term_within_the_whole_eV": -0.54, "bader_charges_e": {"warning": "Some basins in these runs were ill defined or lay off the nuclei, so these charges are less sure than usual.", "net_on_the_adsorbate's_atoms": 3.06, "at_its_closest_bonds_before_and_after": {"adsorbate Si (which had bonds to 3 H and 1 Si)": [2.05, 2.26], "adsorbate H (which had bonds to 1 Si)": [-0.68, -0.01], "surface Pt": [-0.05, -0.55]}}, "dipole_of_the_free_adsorbate_debye": 0.0, "work_function_clean_and_covered_eV": [5.82, 4.92], "d_band_centre_of_the_clean_site_from_the_fermi_level_eV": {"Pt": -2.36}, "other_relaxed_structures": [{"binding": "It is split into 2 × SiH (bonded to the surface's Pt) and 4 × H (bonded to the surface's Pt). Within the adsorbate 4 Si–H and 1 Si–Si bonds opened.", "energy_from_the_same_zero_eV": -6.04}], "structure": {"about": "In Å, from the slab's nearest atom, with z along the outward normal.", "cell_ang": [[11.102, 0.0, 0.0], [-5.551, 9.615, 0.0], [0.0, 0.0, 28.0]], "adsorbate": ["Si -1.17 4.02 1.61", "H -1.30 8.81 0.84", "H -1.13 4.02 3.09", "H -0.66 1.11 1.15", "Si -4.23 5.68 1.61", "H -4.26 5.70 3.10", "H -6.96 3.96 0.89", "H -4.12 8.88 0.91"], "nearest_atoms_of_the_slab": ["Pt 0.00 0.00 0.00", "Pt -1.37 2.32 0.10", "Pt -1.29 7.22 -0.07", "Pt -5.56 4.78 0.02", "Pt 0.08 9.63 -0.07", "Pt -6.90 2.38 -0.07", "Pt -4.14 7.27 0.00", "Pt -2.72 9.67 -0.02", "Pt -8.31 4.84 -0.07", "Pt 0.15 4.87 -0.01", "Pt -2.73 4.80 0.10", "Pt -2.77 -0.03 -0.12", "Pt 1.46 2.43 -0.14", "Pt 1.46 7.22 -0.12", "Pt -4.14 2.35 -0.13", "Pt -6.95 7.24 -0.13", "Pt 0.04 8.02 -2.39", "Pt -1.33 0.84 -2.36", "Pt -2.74 8.01 -2.35", "Pt -1.35 10.42 -2.37", "Pt -8.27 3.21 -2.39", "Pt -4.11 10.41 -2.37", "Pt -5.49 3.23 -2.37", "Pt -5.49 8.04 -2.36", "Pt -6.87 5.61 -2.38"]}}, "as_the_other_functionals_relaxed_it": {"rev-vdW-DF2": {"lattice_longer_by_percent": 0.7, "bond_from_its_Si_to_Pt_ang": 2.27}, "vdW-DF2": {"lattice_longer_by_percent": 4.9, "bond_from_its_Si_to_Pt_ang": 2.31}, "RPBE": {"lattice_longer_by_percent": 1.7, "bond_from_its_Si_to_Pt_ang": 2.28}}, "orbital_levels_from_the_vacuum_eV": {"about": "An empty level within 1.2 eV of the vacuum is left out.", "r²SCAN+rVV10": {"free_adsorbate": {"highest_filled": -7.5}}}, "runs_below": "They are those on the slab with its adsorbate, and any that ran out of memory. The references' had like inputs, and are left out with their warnings. The first steps were stopped after six on purpose, which the DFT code can call a failure.", "run_times": ["relaxations with a learned potential, and not DFT (72 atoms): 24 s on one shared H100.", "search for poses with the learned potential PET-MAD-S 1.6.0 and D3 (72 atoms): 813 s on 16 vCPUs (AMD EPYC).", "r²SCAN+rVV10 first steps from several poses in the DFT code, 2 runs (72 atoms): 1,270 to 2,035 s each on 8 vCPUs (Intel Xeon).", "r²SCAN+rVV10 relaxation, 2 runs (72 atoms): 1,161 to 1,231 s each on 8 vCPUs (AMD EPYC, Intel Xeon).", "r²SCAN+rVV10 single point, 2 runs (72 atoms): 356 to 1,027 s each on 8 vCPUs (AMD EPYC, Intel Xeon).", "rev-vdW-DF2 relaxation (72 atoms): 218 s on 8 vCPUs (AMD EPYC).", "rev-vdW-DF2 single point (72 atoms): 261 s on 8 vCPUs (Intel Xeon).", "vdW-DF2 relaxation (72 atoms): 620 s on 8 vCPUs (AMD EPYC).", "vdW-DF2 single point (72 atoms): 158 s on 16 vCPUs (Intel Xeon).", "RPBE relaxation (72 atoms): 159 s on 8 vCPUs (AMD EPYC).", "RPBE single point (72 atoms): 195 s on 8 vCPUs (Intel Xeon)."]}